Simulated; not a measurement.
{"material": "amorphous Ge₃₉Sb₁₆Te₄₅", "family": "selector and phase-change alloys", "design": {"base": "Te", "second": "Ge", "second_percent": 39, "third": "Sb", "third_percent": 16, "fourth": null, "fourth_percent": 0}, "nominal_atomic_percent": {"Ge": 39.0, "Sb": 16.0, "Te": 45.0}, "method": "One cell of this glass, which learned potentials quenched from the melt and DFT then relaxed. One cell's values scatter about the glass's. The melts were cooled under a load, which was chosen to bring six trial glasses near their measured densities. So fast a quench leaves more disorder than a real glass has, and the composition may really crystallise or unmix. VASP then calculated the cells in r²SCAN+rVV10 at one k-point, without spin. A cell counts as relaxed if no force is over 0.15 eV/Å. A learned potential proposes how the ions follow a strain or a field, and directions in which it slides are pinned. That can leave one cell's modulus a fifth too high. The moduli are Voigt's averages, an upper bound. Neighbours are counted within 0.4 Å of the sum of their covalent radii but not across four-membered rings, and their means are over the atoms. The mean bond length averages each kind of bond's median. The formation energy is from the elements' crystals and molecules, whose runs had their own cutoff and k-meshes, with no correction. The electrons' responses are plain r²SCAN's. The spectrum is of independent electrons on a finer mesh, with the empty bands raised by HSE06's shift. Tauc's line is fitted where α is 100,000 to 400,000 per cm. The index is at 1550 nm, from that spectrum alone. The index leaves out the defects' absorption, below the Tauc gap or under 0.25 eV in r²SCAN. A nearly gapless cell's index can be a fifth from the others'.", "check_against_measurements": {"summary": "Against measurements on chalcogenide films and glasses, this method's mean error, and its root-mean-square error in a change, were: density 3% low and 4% (32 cases, and 1 with no value); Young's modulus 14% low and 20% (32 cases); index 7% high and 11% (18 cases); dielectric constant κ 4% high and 24% (8 cases, and 2 with no value); Tauc gap 22% low and 29% (27 cases). Over amorphous materials of all sorts, they were 1% high and 2% for 50 bond lengths, and 1% high and 13% for 53 coordination numbers. Between like materials the Tauc gap did no better than predicting no change. There were too few cases to judge dielectric constant κ. No formation energy or thermal conductivity was compared.", "properties": {"density": {"bar": "met", "least_change_taken_as_resolved": "10%"}, "Young's modulus": {"bar": "missed, with an error in a change of 20%, against a bar of 13% and 44% for predicting no change", "least_change_taken_as_resolved": "22%"}, "refractive index": {"bar": "missed, with an error in a change of 11%, against a bar of 3.5% and 22% for predicting no change", "least_change_taken_as_resolved": "13%"}, "mean bond length": {"bar": "missed, with an error in a change of 2.7% among films, against a bar of 2% and 22% for predicting no change", "least_change_taken_as_resolved": "4%"}, "mean coordination number": {"bar": "missed, with an error in a change of 13% (15% among films), against a bar of 10% and 69% for predicting no change", "least_change_taken_as_resolved": "17%"}}, "failed": {"Tauc gap, between like materials": "an error in a change of 29%, against a bar of 9% and 24% for predicting no change"}}, "atoms_in_the_cell": {"Ge": 39, "Sb": 16, "Te": 45}, "density_g_per_cm3": 5.579, "youngs_modulus_gpa": 27.301, "mean_coordination": 3.06, "mean_bond_length_angstrom": 2.722, "formation_energy_ev_per_atom": 0.077, "bulk_modulus_gpa": 20.188, "shear_modulus_gpa": 10.71, "failures": [], "structure_from_the_learned_potential": {"cubic_cell_side_angstrom": 14.555, "positions_angstrom": {"Ge": [[12.892, 12.576, 6.574], [11.079, 7.42, 0.613], [6.759, 6.68, 0.371], [9.021, 14.501, 0.625], [10.404, 6.665, 11.292], [2.257, 5.365, 7.068], [7.409, 10.695, 8.972], [7.704, 8.757, 3.004], [6.542, 2.395, 11.009], [8.81, 2.913, 4.605], [11.97, 0.473, 3.661], [2.424, 0.634, 3.292], [0.393, 7.964, 4.182], [1.208, 2.765, 3.929], [8.047, 13.565, 11.21], [12.428, 2.65, 2.659], [2.945, 13.575, 13.915], [3.359, 6.652, 14.108], [11.374, 9.047, 11.274], [11.794, 8.011, 5.02], [1.493, 10.26, 12.985], [1.407, 3.327, 1.259], [5.783, 13.342, 0.905], [13.331, 12.458, 10.472], [4.081, 0.518, 5.193], [2.572, 9.071, 4.652], [9.366, 11.957, 2.913], [2.967, 4.232, 4.817], [10.124, 3.295, 8.841], [9.458, 12.064, 8.507], [0.404, 1.404, 5.832], [8.933, 3.123, 10.997], [10.967, 11.466, 10.516], [13.819, 14.02, 4.849], [4.379, 7.854, 3.504], [10.123, 5.634, 2.503], [6.978, 12.267, 4.111], [10.858, 0.984, 9.736], [14.537, 8.185, 12.609]], "Sb": [[3.198, 13.014, 10.152], [5.675, 7.13, 5.735], [10.797, 2.837, 12.969], [2.783, 4.636, 10.95], [7.937, 5.616, 11.474], [2.31, 11.618, 5.586], [10.436, 11.572, 6.111], [13.454, 4.527, 4.371], [6.038, 7.987, 11.646], [14.502, 10.497, 6.853], [5.697, 2.301, 8.42], [6.206, 13.691, 6.321], [5.438, 9.246, 1.463], [13.731, 14.235, 12.485], [1.034, 12.866, 3.276], [8.36, 14.454, 8.734]], "Te": [[7.133, 8.067, 9.033], [13.747, 2.002, 0.528], [7.45, 11.048, 11.543], [3.265, 8.085, 7.028], [7.198, 9.496, 5.487], [3.358, 1.38, 0.98], [10.214, 0.772, 5.547], [4.94, 3.814, 12.581], [3.185, 7.469, 11.308], [10.515, 13.487, 12.301], [0.502, 12.3, 14.392], [2.446, 0.582, 7.288], [0.64, 3.927, 8.89], [7.501, 6.056, 2.964], [11.394, 13.435, 1.648], [6.198, 0.267, 12.494], [9.947, 2.999, 1.887], [13.43, 10.13, 4.072], [8.716, 8.282, 14.086], [10.938, 9.081, 7.296], [1.004, 11.189, 9.73], [10.254, 9.323, 2.864], [13.244, 2.923, 7.083], [13.597, 8.436, 10.065], [14.194, 6.828, 6.408], [7.963, 3.731, 7.394], [13.956, 6.496, 2.246], [1.272, 4.998, 13.589], [1.898, 0.517, 11.835], [4.664, 11.699, 2.831], [12.902, 2.355, 11.103], [5.121, 11.529, 7.808], [10.537, 5.152, 5.116], [2.237, 8.921, 0.649], [8.105, 11.898, 0.443], [13.109, 14.266, 8.582], [12.373, 9.585, 13.648], [3.415, 5.649, 2.574], [3.911, 11.112, 12.211], [5.201, 2.89, 4.983], [4.621, 4.941, 8.565], [11.308, 5.655, 9.012], [11.913, 5.525, 13.152], [7.84, 4.422, 14.028], [7.228, 0.221, 2.781]]}}, "structure_relaxed_by_dft": {"cubic_cell_side_angstrom": 14.631, "positions_angstrom": {"Ge": [[12.961, 12.679, 6.644], [11.089, 7.824, 0.79], [6.82, 6.83, 0.469], [9.081, 14.579, 0.353], [10.36, 6.617, 11.55], [2.247, 5.604, 7.223], [7.494, 10.721, 8.943], [7.789, 9.003, 2.845], [6.669, 2.34, 11.071], [8.926, 3.056, 4.611], [12.015, 0.483, 3.626], [2.345, 0.662, 3.349], [0.489, 7.913, 4.267], [1.246, 2.823, 4.06], [8.083, 13.52, 11.229], [12.513, 2.672, 2.665], [2.947, 13.601, 14.052], [3.524, 6.452, 13.848], [11.393, 9.015, 11.402], [11.698, 8.182, 4.683], [1.513, 10.157, 12.981], [1.437, 3.537, 1.246], [5.724, 13.595, 0.899], [13.371, 12.494, 10.561], [3.979, 0.48, 5.272], [2.622, 9.19, 4.65], [8.938, 12.682, 2.971], [2.996, 4.325, 5.008], [10.128, 3.456, 9.122], [9.609, 12.059, 8.527], [0.385, 1.434, 5.928], [9.126, 2.908, 11.412], [11.063, 11.412, 10.56], [13.854, 14.157, 4.909], [4.438, 7.949, 3.494], [10.34, 5.771, 2.562], [6.689, 12.058, 4.16], [10.718, 1.191, 10.003], [14.452, 8.109, 12.801]], "Sb": [[3.145, 12.988, 10.303], [5.767, 7.325, 5.769], [11.19, 2.81, 13.294], [2.919, 4.437, 10.742], [7.889, 5.43, 11.542], [2.285, 11.744, 5.597], [10.543, 11.639, 6.085], [13.54, 4.462, 4.427], [6.022, 7.983, 11.504], [14.566, 10.536, 6.838], [5.914, 2.272, 8.401], [6.204, 13.778, 6.197], [5.306, 9.289, 1.278], [13.765, 14.178, 12.684], [0.974, 12.965, 3.338], [8.532, 14.461, 8.813]], "Te": [[7.205, 8.072, 8.969], [13.879, 2.048, 0.524], [7.528, 10.995, 11.543], [3.466, 8.354, 7.041], [7.316, 9.737, 5.433], [3.323, 1.412, 1.035], [10.253, 0.842, 5.504], [4.805, 3.529, 12.608], [3.247, 7.359, 11.142], [10.493, 13.363, 12.386], [0.553, 12.19, 14.46], [2.335, 0.424, 7.383], [0.576, 3.956, 8.77], [7.685, 6.28, 3.004], [11.453, 13.634, 1.547], [6.189, 0.154, 12.461], [10.05, 3.159, 1.884], [13.615, 10.099, 4.05], [8.767, 8.395, 14.131], [11.039, 9.087, 7.134], [0.914, 11.145, 9.84], [10.302, 9.769, 2.826], [13.147, 2.8, 7.178], [13.65, 8.334, 10.215], [14.41, 6.762, 6.493], [8.137, 3.75, 7.421], [14.125, 6.386, 2.304], [1.356, 4.9, 13.46], [1.778, 0.436, 11.958], [4.488, 11.81, 2.689], [13.074, 2.22, 11.203], [5.202, 11.709, 7.915], [10.613, 5.228, 5.215], [2.429, 8.68, 0.484], [7.998, 12.05, 0.457], [13.069, 14.315, 8.703], [12.426, 9.795, 13.705], [3.552, 5.636, 2.689], [3.92, 11.142, 12.32], [5.181, 2.834, 5.095], [4.943, 4.898, 8.689], [11.398, 5.717, 9.218], [11.937, 5.568, 13.462], [7.701, 4.5, 14.185], [7.359, 0.411, 2.609]]}}, "run_times": ["melt and quench on a learned NEP in LAMMPS, and an anneal on PET-MAD-S 1.6, 6 runs (100 atoms): 805 to 1,457 s each on 4 vCPUs (AMD EPYC, Intel Xeon).", "r²SCAN+rVV10 relaxation in VASP, 6 runs (100 atoms): 485 to 1,914 s each on 16 vCPUs (AMD EPYC, Intel Xeon).", "r²SCAN response to a field in VASP, with no result, 2 runs: 57 s each on 16 vCPUs (Intel Xeon).", "r²SCAN+rVV10 elastic constants in VASP, 6 runs (100 atoms): 802 to 2,007 s each on 16 vCPUs (AMD EPYC, Intel Xeon).", "HSE06 levels in VASP, 4 runs (100 atoms): 127 to 235 s each on 16 vCPUs (Intel Xeon).", "r²SCAN optical spectrum in VASP, 4 runs (100 atoms): 527 to 781 s each on 16 vCPUs (AMD EPYC).", "r²SCAN response to a field in VASP, 2 runs (100 atoms): 1,624 to 2,163 s each on 16 vCPUs (Intel Xeon).", "r²SCAN+rVV10 force constants in VASP, 2 runs (100 atoms): 603 to 796 s each on 16 vCPUs (AMD EPYC)."]}